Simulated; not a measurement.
{"formula": "V5Fe4Zn", "space_group": "P4/mmm", "property": "magnetic ground state among collinear orders", "method": {"name": "r²SCAN", "program": "dft", "known_error": "On metals of V to Ni other than oxides and halides in our tests, it told rightly whether a magnet has a net moment or is an antiferromagnet in 82 of 96, made strong magnets' net moments 14% too large on average, and gave moments to 13 of 22 that have no magnetic order. Its competing phases and elements may have used any of our builds. Put on one zero, their energies agreed within 0.13 meV per atom in nine of ten, but about one magnetic run in fifty ended in another state."}, "notes": ["The moments are spins alone, and a site's is that within a sphere whose radius is about 0.4 of its atom's shortest bond.", "A label such as V1 counts that element's sites, in the structure's order.", "r²SCAN puts the magnetic metals Cr, Fe and Co too low in energy beside many of their compounds, so one that has been made can seem unstable, most of all where that element is among its competing phases.", "Plain r²SCAN's moments in the antiferromagnetic metals that we tested were about right where the measured ones are large, but 1 to 2 μB too high where those are about 2 μB or less. Plain r²SCAN also gives moments, small or large, to many metals that have no magnetic order.", "r²SCAN's large moments on V made several metals' volumes over 5% too large in our tests."], "caution": "Some of these results are doubtful; see the notes after them.", "structure": {"cell": {"a": 2.975, "c": 14.88}, "sites": [["V", "1a", 0, 0, 0], ["V", "2g", 0, 0, 0.1968], ["V", "2g", 0, 0, 0.3898], ["Fe", "2h", 0.5, 0.5, 0.1003], ["Fe", "2h", 0.5, 0.5, 0.3004], ["Zn", "1d", 0.5, 0.5, 0.5]], "relaxed_in": "r²SCAN", "starting_structure": "a calculated one from the Alexandria database"}, "values": {"magnetic_order": "antiferromagnetic", "kind_of_order_is_decided_in_this_method": true, "net_moment_μB_per_formula_unit": 0.0, "site_moments_μB": {"V1": [1.64, -1.64], "V2": [1.64, -1.64], "V3": [1.73, -1.73], "Fe1": [2.59, -2.59], "Fe2": [2.46, -2.46]}, "list_of_orders": [{"order": "the ground state's order (spins opposed in all of the Fe2–V3 pairs at 2.49 Å, all of the Fe1–V1 pairs at 2.57 Å, all of the Fe2–V2 pairs at 2.60 Å and all of the V3–V3 pairs at 3.31 Å)", "energy_meV_per_magnetic_atom": -9.4}, {"order": "Fe opposed to V (spins opposed in all of the Fe2–V3 pairs at 2.49 Å, all of the Fe1–V1 pairs at 2.57 Å, all of the Fe2–V2 pairs at 2.60 Å and none of the V3–V3 pairs at 3.31 Å)", "energy_meV_per_magnetic_atom": 0}, {"order": "spins opposed in all of the Fe2–V3 pairs at 2.49 Å, all of the Fe1–V1 pairs at 2.57 Å, half of the Fe2–V2 pairs at 2.60 Å and all of the V3–V3 pairs at 3.31 Å", "energy_meV_per_magnetic_atom": 27}]}, "ground_state": {"method": "r²SCAN", "program": "dft", "energy_above_hull_meV_per_atom": 68}, "notes_on_the_results": {"notes": ["By their coarse meshes of k-points, the list's energies can be several meV off.", "Spins are opposed in all of the Fe2–V3 pairs at 2.49 Å and in all of the Fe1–V2 pairs at 2.55 Å. The spins form alternating (001) layers, 1.3 to 3.3 Å apart.", "This is the lowest state found from 74 collinear starts. The list's distances and energies, per V or Fe atom, are from rougher runs with fewer k-points, on the structure relaxed from parallel spins. With the two compared states relaxed and with the full k-points, this state lies 10.0 meV per V or Fe atom below the state that parallel spins led to. Some spins of a parallel start turned over by themselves, so there is no relaxed parallel state to compare with. The list leaves out further states, from +32 up."]}}